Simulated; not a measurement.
{"formula": "SrCa3O4", "space_group": "Pm-3m", "property": "point defect", "of": {"defect": "interstitial H"}, "method": {"name": "DD-RSH-CAM supercell at one k-point, with the atoms held where r²SCAN left them after a search in PBEsol, and corrected for its size", "program": "VASP 6.6.1, with our DFT code for the band gap and the permittivities, and pydefect 0.10.1 for the correction", "known_error": "Hydrogen's levels were 0.13 eV from measured ones on average in eight semiconductors, though in wide gaps it came out deep where a shallow state is also seen."}, "notes": ["Charges from +1 to −1 were calculated, in a supercell of 64 atoms whose images lie 9.8 Å apart. There, at one mean-value k-point, away from Γ, VASP relaxed eleven defect structures with PBEsol, and then, with r²SCAN, the best at each charge that the defect held. A relaxation stops, often at its first step in the second functional, once it is predicted to gain under 4 meV more in the first or 8 meV in the second, and that gain is counted. One that runs out of steps may have up to 50 meV left. The size correction (after Kumagai and Oba) uses a static permittivity of 18.2.", "VASP then ran DD-RSH-CAM on four of the defect's structures and on the perfect cell, with the atoms held. Those are the states that were stable in r²SCAN or might become so, and the hybrid hasn't tested any other charge. The valence-band top is the perfect cell's highest level, moved by r²SCAN's step from its k-point to the true top, and the gap of 6.8 eV is DD-RSH-CAM's by our DFT code. DD-RSH-CAM's share of exact exchange falls from 100% at short range to 28% at long range, which is the inverse of the crystal's electronic permittivity, and is half way between at 0.3 Å.", "Only its likeliest places were calculated, so a lower one may have been missed. Only the nearest neighbours are listed, so longer bonds may be left out.", "In our tests on nine oxides of Zn, Cd or main-group metals, DD-RSH-CAM's gap was always wider than the measured one, by 0.7 eV on average. So this gap may be too wide, and levels may lie nearer one edge or both than is given.", "The remaining notes are on the crystal's structure and ground state.", "The gap in r²SCAN is typically 20 to 30% too narrow, by our tests."], "structure": {"cell": {"a": 4.901}, "sites": [["Sr", "1a", 0, 0, 0], ["Ca", "3c", 0, 0.5, 0.5], ["O", "1b", 0.5, 0.5, 0.5], ["O", "3d", 0.5, 0, 0]], "relaxed_in": "r²SCAN", "starting_structure": "a calculated one from the Materials Project"}, "values": {"host_band_gap_eV": 6.76, "stable_charges": [1, -1], "transition_levels": [{"charges": "+1/-1", "above_valence_band_eV": 4.7, "below_conduction_band_eV": 2.06}]}, "ground_state": {"method": "r²SCAN", "program": "our DFT code", "energy_above_hull_meV_per_atom": 45, "magnetic_order": "none"}, "notes_on_the_results": {"notes": ["As the Fermi level rises through the gap, the defect's charge goes from +1 to −1. (+1/−1) lies 4.70 eV above the valence-band top and 2.06 eV below the conduction-band bottom. It takes more than one electron at once (negative U), and there the charge 0 lies 1.07 eV higher.", "Counting from the valence-band top, the study from r²SCAN's energies, in HSE06's gap of 5.0 eV, has (+1/−1) at 3.34 eV. That puts (+1/−1) 1.68 eV below HSE06's conduction-band bottom.", "At a charge of +1, it has 1 O at 0.95 Å. At a charge of −1, it has 3 Ca at 2.04 Å, 1 Sr at 2.20 Å and 4 O at 2.31 to 2.43 Å."]}, "run_times": {"this_property": ["Our DFT code, r²SCAN DFPT permittivity and Born charges with their ground state (8 atoms, 5×5×5 k-mesh, further k-points of its own for the field's response): 8 s on 4 vCPUs (AMD EPYC 9R45).", "Our DFT code, RPA@r²SCAN dielectric matrix at one q-point with its ground state (8 atoms, 4 k-points, 1,057 empty bands, 150 eV screening cutoff): 17 s on 16 vCPUs (AMD EPYC).", "Our DFT code, DD-RSH-CAM single point (8 atoms, 54 k-points): 15 s on 16 vCPUs (AMD EPYC).", "Our DFT code, r²SCAN single point (8 atoms, 5×5×5 k-mesh): 4 s on 4 vCPUs (Intel Xeon 6975P-C).", "Our DFT code, HSE06 single point (8 atoms, 54 k-points): 6 s on 16 vCPUs (Intel Xeon).", "Our DFT code, r²SCAN single point with band energies (8 atoms, 256 k-points, bands at 4 k-points): 6 s on 4 vCPUs (Intel Xeon 6975P-C).", "Our DFT code, r²SCAN DFPT Γ-point phonons, permittivity and Born charges with their ground state (8 atoms, 5×5×5 k-mesh, further k-points of its own for the field's response): 37 s on 4 vCPUs (Intel Xeon Platinum 8375C).", "pydefect, finite-size charge corrections, 18 runs: 2 to 4 s each on 4 vCPUs (AMD EPYC), summing to 48 s.", "Its runs, timed or not, include those on the perfect crystal, and the semilocal search for the defect's structures."]}}